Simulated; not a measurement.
{"material": "Li(110) on TiB(101) (FeB structure)", "family": "metal films on borides", "design": {"metal": "Li(110)", "substrate": "TiB(101)"}, "interface": "Li(110) on TiB(101) (FeB structure)", "metal_structure": "bcc", "model": "A clean film on a clean face, at 0 K. It is strained to a common cell with at least six of its atoms to a layer, and never to a smaller one or a multiple of that, even where the two lattices match, so it usually meets the face at many different sites. The work of adhesion is the work to part them, or twice the metal's surface energy if that is less. The contact angle follows from it by the Young–Dupré equation.", "method": "r²SCAN+rVV10 with PAW at 450 eV, in the DFT code. The learned potential PET-MAD searched for the face's reconstruction and the film's placing, and DFT relaxed the lowest that it found, with the ceramic's lower half held and the film's outer layers rigid. There is no dipole correction. Each material's crystal and surface energy, and an insulator's band edges, were calculated once beforehand, and aren't among this design's timed runs.", "check_against_measurements": {"summary": "The work of adhesion was compared with published wetting, mostly read at second hand (Samsonov 1973, Passerone 2006 and 2007, and others). Nearly all is of liquid drops, whose works were divided by 0.78, the median ratio of the liquids' measured tensions to the calculated surface energies. On 18 pairs, changes were 1.21 J/m² off, against 1.36 for predicting none. All 18 were calculated to wet fully, though 13 were measured at over 90°, perhaps on oxidised faces. Each value is then twice the metal's surface energy, whatever the substrate. With one disputed pair, Cu on TiB₂, the method is no better than predicting no change. The height is unchecked. Those pairs are all on TiB₂, ZrB₂ and HfB₂, so the other borides are unchecked, as are films of Sb, Bi and compounds.", "properties": {"work of adhesion": {"bar": "missed, with an error in a change of 1.21 J/m² where at most 0.45 was allowed, and 55% of signs right where 80% were needed", "least_change_taken_as_resolved": "1.3 J/m²"}}}, "caution": "Some of these results are doubtful; see the notes after them.", "work_of_adhesion_J_per_m2": 1.1, "work_to_part_J_per_m2": 2.54, "work_to_part_before_sides_relax_J_per_m2": 3.12, "work_to_part_by_PET_MAD_J_per_m2": 2.41, "given_back_as_sides_relax_J_per_m2": {"film": 0.4, "ceramic": 0.19}, "contact_angle_degrees": 0, "metal_surface_energy_J_per_m2": 0.55, "ceramic_surface_energy_mean_of_both_faces_J_per_m2": 3.3, "first_layer_above_highest_ceramic_atom_angstrom": 1.35, "first_layer_to_nearest_ceramic_atom": {"Li–Ti": {"least_angstrom": 2.8, "mean_angstrom": 2.88, "film_atoms": 8, "film_atoms_near_the_least": 8, "near_means_within_angstrom": 0.35}, "Li–B": {"least_angstrom": 2.27, "mean_angstrom": 2.33, "film_atoms": 8, "film_atoms_near_the_least": 8, "near_means_within_angstrom": 0.35}}, "in_the_top_angstrom_of_a_cell_of_the_bare_face": "1 Ti and 3 B", "area_angstrom2": 69.4, "film_principal_strains": [0.0314, -0.0139], "angle_as_laid_between_film_shortest_in_plane_bond_and_face_shortest_repeat_degrees": 39.8, "k_mesh": [4, 3, 1], "crystals": ["TiB is indexed in Pnma, with a = 6.091 Å, b = 3.044 Å, c = 4.550 Å, as DFT relaxed it. It started from the Crystallography Open Database's entry 9008946, which PET-MAD relaxed first."], "structure_relaxed_by_PET_MAD": {"cell_angstrom": [[-7.603, 0.0, 0.0], [0.0, -9.133, 0.0], [0.0, 0.0, 29.668]], "elements": ["Ti", "Ti", "Ti", "Ti", "Ti", "Ti", "Ti", "Ti", "Ti", "B", "B", "B", "B", "B", "B", "B", "B", "B", "B", "B", "B", "Ti", "Ti", "Ti", "Ti", "Ti", "Ti", "Ti", "Ti", "Ti", "Ti", "Ti", "Ti", "B", "B", "B", "B", "B", "B", "B", "B", "B", "B", "B", "B", "Ti", "Ti", "Ti", "Ti", "Ti", "Ti", "Ti", "Ti", "Ti", "Ti", "Ti", "Ti", "B", "B", "B", "B", "B", "B", "B", "B", "B", "B", "B", "B", "Ti", "Ti", "Ti", "Li", "Li", "Li", "Li", "Li", "Li", "Li", "Li", "Li", "Li", "Li", "Li", "Li", "Li", "Li", "Li", "Li", "Li", "Li", "Li", "Li", "Li", "Li", "Li", "Li", "Li", "Li", "Li", "Li", "Li", "Li", "Li"], "positions_angstrom": [[-2.769, -3.806, 5.5], [-2.769, -0.762, 5.5], [-2.769, -6.85, 5.5], [-0.435, -5.328, 5.898], [-0.435, -2.284, 5.898], [-0.435, -8.373, 5.898], [-4.921, -5.328, 6.732], [-4.921, -2.284, 6.732], [-4.921, -8.373, 6.732], [-6.701, -3.806, 7.024], [-6.701, -0.762, 7.024], [-6.701, -6.85, 7.024], [-2.59, -5.328, 7.208], [-2.59, -2.284, 7.208], [-2.59, -8.373, 7.208], [-3.426, -3.806, 7.711], [-3.426, -0.762, 7.711], [-3.426, -6.85, 7.711], [-6.94, -5.328, 7.935], [-6.94, -2.284, 7.935], [-6.94, -8.373, 7.935], [-1.108, -3.806, 8.189], [-1.108, -0.762, 8.189], [-1.108, -6.85, 8.189], [-5.55, -3.806, 9.075], [-5.55, -0.761, 9.075], [-5.55, -6.85, 9.075], [-3.172, -5.328, 9.488], [-3.172, -2.284, 9.488], [-3.172, -8.372, 9.488], [-0.033, -5.327, 10.375], [-0.033, -2.283, 10.375], [-0.033, -8.372, 10.375], [-1.808, -3.806, 10.634], [-1.808, -0.762, 10.635], [-1.808, -6.85, 10.636], [-5.305, -5.33, 10.85], [-5.305, -2.285, 10.849], [-5.305, -8.373, 10.851], [-6.14, -3.808, 11.355], [-6.14, -0.762, 11.356], [-6.14, -6.851, 11.356], [-2.058, -5.33, 11.589], [-2.058, -2.284, 11.588], [-2.058, -8.373, 11.588], [-3.823, -3.81, 11.85], [-3.822, -0.764, 11.849], [-3.822, -6.853, 11.852], [-0.694, -3.808, 12.713], [-0.695, -0.761, 12.717], [-0.696, -6.853, 12.72], [-5.927, -5.334, 13.118], [-5.932, -2.288, 13.111], [-5.925, -8.376, 13.119], [-2.765, -5.332, 14.059], [-2.759, -2.29, 14.052], [-2.764, -8.373, 14.066], [-4.534, -3.811, 14.327], [-4.531, -0.765, 14.324], [-4.538, -6.854, 14.333], [-0.464, -5.327, 14.552], [-0.46, -2.285, 14.547], [-0.466, -8.376, 14.56], [-1.244, -3.805, 14.942], [-1.245, -0.767, 14.952], [-1.247, -6.849, 14.958], [-4.837, -5.33, 15.168], [-4.828, -2.287, 15.135], [-4.827, -8.382, 15.169], [-6.545, -3.795, 15.442], [-6.546, -0.777, 15.444], [-6.557, -6.859, 15.449], [-11.118, -6.852, 16.422], [-8.738, -8.374, 16.772], [-5.398, -8.498, 17.574], [-11.072, -9.954, 16.367], [-8.711, -11.43, 16.76], [-3.523, -12.946, 16.394], [-8.755, -14.424, 16.744], [-5.593, -5.308, 17.596], [-3.934, -5.37, 19.513], [-9.078, -6.606, 19.215], [-6.425, -7.23, 19.45], [-10.921, -8.823, 19.355], [-7.883, -9.844, 19.194], [-5.462, -11.388, 18.126], [-10.268, -11.944, 19.25], [-7.491, -13.196, 19.255], [-11.531, -7.005, 21.712], [-8.68, -8.147, 21.712], [-5.829, -9.288, 21.712], [-10.581, -10.43, 21.712], [-7.73, -11.572, 21.712], [-4.878, -12.713, 21.712], [-9.63, -13.855, 21.712], [-6.779, -5.864, 21.712], [-4.403, -5.293, 24.168], [-9.155, -6.434, 24.168], [-6.304, -7.576, 24.168], [-11.056, -8.718, 24.168], [-8.205, -9.859, 24.168], [-5.354, -11.001, 24.168], [-10.105, -12.142, 24.168], [-7.254, -13.284, 24.168]]}, "structure_relaxed_by_DFT": {"cell_angstrom": [[-7.603, 0.0, 0.0], [0.0, -9.133, 0.0], [0.0, 0.0, 29.668]], "elements": ["Ti", "Ti", "Ti", "Ti", "Ti", "Ti", "Ti", "Ti", "Ti", "B", "B", "B", "B", "B", "B", "B", "B", "B", "B", "B", "B", "Ti", "Ti", "Ti", "Ti", "Ti", "Ti", "Ti", "Ti", "Ti", "Ti", "Ti", "Ti", "B", "B", "B", "B", "B", "B", "B", "B", "B", "B", "B", "B", "Ti", "Ti", "Ti", "Ti", "Ti", "Ti", "Ti", "Ti", "Ti", "Ti", "Ti", "Ti", "B", "B", "B", "B", "B", "B", "B", "B", "B", "B", "B", "B", "Ti", "Ti", "Ti", "Li", "Li", "Li", "Li", "Li", "Li", "Li", "Li", "Li", "Li", "Li", "Li", "Li", "Li", "Li", "Li", "Li", "Li", "Li", "Li", "Li", "Li", "Li", "Li", "Li", "Li", "Li", "Li", "Li", "Li", "Li", "Li"], "positions_angstrom": [[-2.769, -3.806, 5.5], [-2.769, -0.762, 5.5], [-2.769, -6.85, 5.5], [-0.435, -5.328, 5.898], [-0.435, -2.284, 5.898], [-0.435, -8.373, 5.898], [-4.921, -5.328, 6.732], [-4.921, -2.284, 6.732], [-4.921, -8.373, 6.732], [-6.701, -3.806, 7.024], [-6.701, -0.762, 7.024], [-6.701, -6.85, 7.024], [-2.59, -5.328, 7.208], [-2.59, -2.284, 7.208], [-2.59, -8.373, 7.208], [-3.426, -3.806, 7.711], [-3.426, -0.762, 7.711], [-3.426, -6.85, 7.711], [-6.94, -5.328, 7.935], [-6.94, -2.284, 7.935], [-6.94, -8.373, 7.935], [-1.108, -3.806, 8.189], [-1.108, -0.762, 8.189], [-1.108, -6.85, 8.189], [-5.55, -3.806, 9.075], [-5.55, -0.761, 9.075], [-5.55, -6.85, 9.075], [-3.172, -5.328, 9.488], [-3.172, -2.284, 9.488], [-3.172, -8.372, 9.488], [-0.033, -5.327, 10.375], [-0.033, -2.283, 10.375], [-0.033, -8.372, 10.375], [-1.811, -3.806, 10.642], [-1.811, -0.762, 10.643], [-1.81, -6.85, 10.645], [-5.308, -5.328, 10.84], [-5.307, -2.284, 10.839], [-5.308, -8.372, 10.84], [-6.139, -3.806, 11.34], [-6.139, -0.762, 11.34], [-6.14, -6.851, 11.341], [-2.054, -5.329, 11.591], [-2.054, -2.284, 11.589], [-2.054, -8.372, 11.592], [-3.82, -3.807, 11.855], [-3.819, -0.761, 11.856], [-3.82, -6.85, 11.856], [-0.681, -3.806, 12.709], [-0.682, -0.761, 12.712], [-0.682, -6.851, 12.716], [-5.915, -5.33, 13.112], [-5.916, -2.283, 13.111], [-5.912, -8.375, 13.114], [-2.778, -5.328, 14.044], [-2.773, -2.29, 14.041], [-2.777, -8.374, 14.047], [-4.54, -3.81, 14.319], [-4.536, -0.765, 14.311], [-4.543, -6.852, 14.323], [-0.451, -5.326, 14.528], [-0.45, -2.284, 14.52], [-0.454, -8.376, 14.535], [-1.237, -3.804, 14.911], [-1.239, -0.766, 14.923], [-1.242, -6.848, 14.926], [-4.845, -5.33, 15.16], [-4.823, -2.285, 15.142], [-4.831, -8.379, 15.16], [-6.555, -3.792, 15.426], [-6.555, -0.775, 15.423], [-6.569, -6.858, 15.419], [-11.101, -6.841, 16.36], [-8.752, -8.374, 16.719], [-5.344, -8.456, 17.529], [-11.076, -9.939, 16.314], [-8.748, -11.434, 16.69], [-3.544, -12.941, 16.357], [-8.77, -14.412, 16.689], [-5.566, -5.361, 17.566], [-3.924, -5.354, 19.504], [-9.053, -6.586, 19.163], [-6.392, -7.307, 19.519], [-10.917, -8.798, 19.361], [-7.851, -9.859, 19.124], [-5.429, -11.391, 18.048], [-10.218, -11.932, 19.239], [-7.451, -13.203, 19.211], [-11.524, -6.99, 21.707], [-8.673, -8.132, 21.707], [-5.822, -9.273, 21.707], [-10.574, -10.415, 21.707], [-7.723, -11.556, 21.707], [-4.872, -12.698, 21.707], [-9.624, -13.84, 21.707], [-6.773, -5.848, 21.707], [-4.397, -5.277, 24.163], [-9.149, -6.419, 24.163], [-6.298, -7.561, 24.163], [-11.049, -8.702, 24.163], [-8.198, -9.844, 24.163], [-5.347, -10.985, 24.163], [-10.099, -12.127, 24.163], [-7.248, -13.269, 24.163]]}, "work_of_adhesion_is_capped": "The calculated work to part is larger than the metal's own work of cohesion, so the work of adhesion is the latter. The work to part is the interface's, and a margin of under about 0.1 J/m² doesn't settle which would break first.", "notes_on_the_results": {"warnings": ["The first layer's atoms have moved sideways against one another by 0.9 Å in rms, so that layer has turned or rearranged under the rest of the film, and the results are for that structure. In PET-MAD this placing takes 2.41 J/m² to part, against a median of 2.43 for all 16."]}, "run_times": ["search of a film's placings with PET-MAD (104 atoms): 105 s on 16 vCPUs (AMD EPYC).", "r²SCAN+rVV10 relaxation of a slab, 5 runs (32 to 104 atoms): 36 to 349 s each on 16 vCPUs (Intel Xeon)."]}